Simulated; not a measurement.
{"formula": "Li3(NH3)12AsSe4", "space_group": "I-43m", "property": "refractive index and optical absorption", "method": {"name": "r²SCAN+rVV10 by independent particles, moved to HSE06's gap, without excitons, local fields, phonons or spin–orbit coupling", "program": "dft", "known_error": "In our tests on three crystals of molecules or rare-gas atoms the refractive index was 6 to 9% too high, partly because their relaxed cells are denser than the measured ones."}, "notes": ["The onsets rest on HSE06's gap, which is too narrow in such crystals, and leave out excitons, which lower a real edge and so take back much of that error, or reverse it. In our two tests, that gap lay 0.3 and 0.4 eV above the measured edge of absorption.", "The remaining notes are on the crystal's structure and ground state.", "In a crystal of molecules, the gap in r²SCAN+rVV10 was typically 35 to 45% narrower than by G₀W₀ in our tests."], "structure": {"cell": {"a": 10.242}, "sites": [["Li", "6b", 0, 0.5, 0.5], ["As", "2a", 0, 0, 0], ["N", "24g", 0.1204, 0.1204, 0.3869], ["H", "24g", 0.0919, 0.0919, 0.2956], ["H", "48h", 0.1081, 0.2189, 0.3894], ["Se", "8c", 0.3692, 0.3692, 0.3692]], "relaxed_in": "r²SCAN+rVV10", "starting_structure": "a measured one from the Crystallography Open Database"}, "values": {"refractive_index_at_long_wavelengths": 1.81, "electronic_permittivity": 3.26, "refractive_index_at_589_nm": 1.87, "abbe_number": 16, "onset_of_direct_absorption_at_1_per_μm_eV": 3.49, "onset_above_band_gap_eV": 0.44, "onset_of_direct_absorption_at_10_per_μm_eV": 3.53, "direct_absorption_at_589_nm_per_μm": 0, "efficiency_of_an_ideal_solar_cell_0.5_μm_thick_by_direct_absorption_percent": 1.1}, "ground_state": {"method": "r²SCAN+rVV10", "program": "dft", "energy_above_hull_meV_per_atom": 0, "magnetic_order": "none"}, "notes_on_the_results": {"notes": ["Every transition is moved up by 0.72 eV, which makes the least direct gap 3.05 eV, as in HSE06. That is also its band gap.", "The transition across r²SCAN+rVV10's least direct gap, at P, is forbidden or nearly so: its Kane energy 2|p|²/m is under 0.01 eV. The first transition at that point whose mean Kane energy is 1 eV or more lies 1.93 eV higher.", "Direct absorption that is under 1 per μm, but can still matter in a thick piece, begins at the least direct gap of 3.05 eV.", "Up to 10 eV, the mean ε₂, smoothed by 0.1 eV, has 8 peaks, of which the lowest in energy and the most prominent are 2.2 at 3.6 eV, 3.9 at 5.0 eV, 3.7 at 6.8 eV and 4.1 at 8.4 eV.", "Sunlight (AM1.5G) offers 1.6 mA/cm² above the band gap of 3.05 eV, of which a film 500 nm thick on a mirror, with no reflection at its front, absorbs 0.4. With only the radiative loss of a perfect absorber with that gap, a film's efficiency would be 1.1%.", "The remaining notes are on the crystal's structure and ground state.", "Its volume ends 7% smaller than in the measured structure from which it began. The calculation leaves out thermal and zero-point expansion."]}, "run_times": {"this_property": ["HSE06 single point with band energies (56 atoms, 3×3×3 k-mesh, bands at 3 k-points): 57 s on 16 vCPUs (Intel Xeon).", "r²SCAN+rVV10 single point with independent-particle optics (56 atoms, 32 k-points, 225 bands, k·p interpolation between the k-points): 2.2 min on 4 vCPUs (AMD EPYC).", "r²SCAN+rVV10 single point with independent-particle optics (56 atoms, 32 k-points, 1 k-point for the optics, 72 empty bands): 27 s on 16 vCPUs (Intel Xeon).", "Together these used 31 vCPU-minutes."]}}